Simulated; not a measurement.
{"formula": "EuCu4P3", "space_group": "P4/mmm", "property": "orbital make-up of the electronic states", "method": {"name": "r²SCAN, with Löwdin's projections of the states", "program": "our DFT code", "known_error": "In our tests on 61 crystals, our DFT code and VASP agreed within 0.05 eV on a centre and 1 point on a share nine times in ten, but another choice of orbitals often changes a share by 10 to 60% of itself, and typically moves a centre by 0.1 eV, or by 0.3 for an early metal's d and 0.7 for a metal's p."}, "notes": ["Our DFT code projects the states on free atoms' orbitals, made orthogonal by Löwdin's method, and our own script averages over energy, so counts and shares are approximate.", "A shell's centre is the mean energy of the middle 80% of its filled states, over all its element's atoms, and its marks are the means around their 10% and 90% points. Its count includes its share of the bonds, so a formally empty shell has one too.", "Energies are from the Fermi level, and states are counted down to −12 eV, or −17 for Eu 5d and P 3p. A shell may have gaps between its marks, so its centre is a mean and needn't be a level. Weight in a distant band can pull a mark far out, and the centre too.", "Densities of states are of both spins, and are converged to about 5%, except beside narrow peaks and in dips. Those at the Fermi level are averaged over about 0.1 eV, so beside a steep edge they take in its tail.", "The rest of the states lies in shells that aren't named, such as most elements' outer s, or in no orbital, as between the atoms. Most metals' empty p shells aren't projected on, so their neighbours' counts and shares take in part of that weight.", "The d shell of Eu is wide enough to take in part of the neighbours' states, so its weight in the filled states and at the Fermi level can be too high.", "These states are calculated without spin–orbit coupling, which would split Eu 4f.", "The remaining notes are on the crystal's structure and ground state.", "r²SCAN puts Eu's filled 4f levels too high, which narrows the gap of a compound of divalent Eu or closes it, and its volume can be 5% too small. It also binds trivalent Eu too weakly, by about 0.6 eV for each Eu atom beyond its usual error, in our test against measurement.", "r²SCAN can choose the wrong magnetic order in a metal."], "structure": {"cell": {"a": 4.011, "c": 7.426}, "sites": [["Eu", "1a", 0, 0, 0], ["Cu", "4i", 0, 0.5, 0.3255], ["P", "1b", 0, 0, 0.5], ["P", "2h", 0.5, 0.5, 0.1528]], "relaxed_in": "r²SCAN", "starting_structure": "a measured one from the Crystallography Open Database"}, "values": {"filled_shells": {"Eu 5d": {"electrons_per_atom": 2.1, "centre_eV": null, "lower_mark_eV": null, "upper_mark_eV": -0.9}, "Eu 4f": {"electrons_per_atom": 6.8, "centre_eV": -0.49, "lower_mark_eV": -0.7, "upper_mark_eV": -0.3}, "Cu 3d": {"electrons_per_atom": 9.7, "centre_eV": -3.54, "lower_mark_eV": -5.1, "upper_mark_eV": -2.2}, "P 3p": {"electrons_per_atom": 4.0, "centre_eV": -4.62, "lower_mark_eV": -7.2, "upper_mark_eV": -1.1}}, "states_at_the_fermi_level_per_eV_per_atom": 0.3, "mean_states_per_eV_per_atom_in_ranges_from_the_fermi_level": {"−1.5 to 0 eV": 0.89, "−0.3 to 0 eV": 0.44, "0 to 0.3 eV": 0.25, "0 to 1.5 eV": 0.2}, "shares_at_the_fermi_level_percent": {"P 3p": 39, "Eu 4f": 24, "Cu 3d": 21, "Eu 5d": 7, "the rest": 9}, "states_at_the_fermi_level_per_eV_per_atom_of_its_element": {"Eu 5d": 0.17, "Eu 4f": 0.58, "Cu 3d": 0.12, "P 3p": 0.31}}, "ground_state": {"method": "r²SCAN", "program": "our DFT code", "energy_above_hull_meV_per_atom": 0, "magnetic_order": "ferromagnetic"}, "notes_on_the_results": {"notes": ["Part of Eu 5d lies far down, among the s bands, which pull its lower mark down to −12.1 eV, and can pull its centre too, which comes out at −4.59 eV, so neither is given as a value.", "Within 1.5 eV of the Fermi level the density of states, per eV and atom and averaged over about 0.1 eV, is highest (2.75) at −0.50 eV. It stays above half of that from −0.62 to −0.33 eV. Within 1.5 eV of the Fermi level it is lowest (0.098) at +0.90 eV."]}, "run_times": {"this_property": ["Our DFT code, r²SCAN single point with density of states (8 atoms, 405 k-points, 2,304-point k-mesh for the density of states, spin-polarised): 27 s on 16 vCPUs (AMD EPYC)."]}}